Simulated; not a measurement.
{"formula": "SrRhO3", "space_group": "Cmcm", "property": "magnetic ground state among collinear orders", "method": {"name": "r²SCAN", "program": "dft", "known_error": "On oxides and halides that come out as metals without a U in our tests, it told rightly whether a magnet has a net moment or is an antiferromagnet in 25 of 44, and gave moments to 32 of 38 that have no magnetic order. Its competing phases and elements may have used any of our builds. Put on one zero, their energies agreed within 0.13 meV per atom in nine of ten, but about one magnetic run in fifty ended in another state."}, "notes": ["The moments are spins alone, and a site's is that within a sphere whose radius is about 0.4 of its atom's shortest bond. That holds only a third to three quarters of a 4d or 5d ion's spin.", "A label such as O1 counts that element's sites, in the structure's order.", "Without a U, r²SCAN can turn an insulating oxide or halide with moments into a metal.", "r²SCAN can give a metal moments that are too large, or that the real one lacks, and can choose the wrong order."], "caution": "Some of these results are doubtful; see the notes after them.", "structure": {"cell": {"a": 3.176, "b": 10.181, "c": 7.479}, "sites": [["Sr", "4c", 0, 0.2495, 0.25], ["Rh", "4a", 0, 0, 0], ["O", "4c", 0, 0.9368, 0.25], ["O", "8f", 0, 0.3788, 0.5457]], "relaxed_in": "r²SCAN", "starting_structure": "a calculated one from the Alexandria database"}, "values": {"magnetic_order": "ferromagnetic", "kind_of_order_is_decided_in_this_method": false, "net_moment_μB_per_formula_unit": 1.0, "magnetisation_T": 0.19, "site_moments_μB": {"Rh": 0.49, "O1": 0.2, "O2": 0.09}, "spin_polarisation_at_fermi_level_percent": -100, "whole_band_gap_of_the_insulating_spin_eV": 1.87, "list_of_orders": [{"order": "parallel spins", "energy_meV_per_magnetic_atom": 0}, {"order": "spins opposed in none of the Rh–Rh pairs at 3.18 Å, none at 3.74 Å and all at 5.33 Å", "energy_meV_per_magnetic_atom": 2.5}, {"order": "spins opposed in none of the Rh–Rh pairs at 3.18 Å, half at 3.74 Å and none at 5.33 Å", "energy_meV_per_magnetic_atom": 9.3}, {"order": "spins opposed in none of the Rh–Rh pairs at 3.18 Å, half at 3.74 Å and all at 5.33 Å", "energy_meV_per_magnetic_atom": 12.0}, {"order": "spins opposed in none of the Rh–Rh pairs at 3.18 Å, all at 3.74 Å and all at 5.33 Å", "energy_meV_per_magnetic_atom": 44}]}, "ground_state": {"method": "r²SCAN", "program": "dft", "energy_above_hull_meV_per_atom": 0}, "notes_on_the_results": {"notes": ["By their coarse meshes of k-points, the list's energies can be several meV off.", "The polarisation is averaged over about 0.1 eV, and is negative since it favours the minority spin.", "The magnetic order is undecided, since the lowest states are too close to rank with confidence. One of them has opposed spins and no net moment, and the values are for another. The pairs that O bridges at over 140° are Rh–O–Rh at 3.74 Å (142°).", "This is the lowest state found from 11 collinear starts. The list's distances and energies, per Rh, are from rougher runs with fewer k-points, on the structure relaxed from parallel spins. With the full k-points, and relaxed only where that promised a gain, the best other state lies 1.9 meV per Rh higher. The list leaves out further states, from +25 up.", "It is a half-metal, with its gap in the majority spin.", "The ground state leaves out spin–orbit coupling, which is strong on Rh, and can change or remove the moments, and with them the order and any gap."]}}